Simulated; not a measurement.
{"material": "Fm-3m Co₂MnSi(110) on Pm-3m PaIr₃(110)", "family": "joints between two conductors", "design": {"substrate": "PaIr3", "film": "Co2MnSi", "fit": 1}, "method": "One abrupt interface between two stoichiometric slabs in vacuum, at 0 K, with the film strained to the substrate. Indices are on the axes of each space group's standard setting. Each crystal was relaxed beforehand in r²SCAN+rVV10 in VASP. The learned potential PET-MAD ranked its faces and endings, and with D3 chose the arrangement, and but for magnetic metals and some other magnets set the film's thinning and inner displacements and each slab's far face, which DFT holds as they are. r²SCAN+rVV10 in our DFT code (PAW, 480 eV, dipole correction) relaxed up to 6 Å on each side of the interface, and the same atoms of each slab alone, for up to three pairs of endings. The values are those of the pair with the highest work of separation less the cost of its two cuts, which is the potential's less what the bare slabs gain in DFT.", "check_against_measurements": {"summary": "The works were compared with published values for 30 pairs. The 6 pairs of solid elements, whose values rest on estimated surface energies, were 0.27 J/m² off (root mean square), but the 24 of a metal on a carbide, nitride or boride, mostly measured as liquid drops and then raised by 28% (the median by which the solid metals' calculated surface energies exceed their liquids' measured surface tensions), were 1.3 J/m² too high on average, and their differences hardly beat predicting none (1.15 against 1.26 J/m²). The work functions of 41 faces, nearly all of elements, were 0.31 eV off, and 0.11 eV too low on average. Works between other compounds, and the distance, are unchecked. About a fifth of the library was added after this comparison: most of its magnets, ordered alloys and semimetals, every crystal of over 24 atoms, and those with Pr, Nd or a noble gas.", "properties": {"work of separation": {"bar": "missed, with an error in a change of 1.18 J/m², against a bar of 0.45 and 1.44 for predicting no change", "least_change_taken_as_resolved": "1.45 J/m²"}, "contact potential": {"bar": "missed, with an error in a change of 0.41 eV, against a bar of 0.30 and 0.82 for predicting no change", "least_change_taken_as_resolved": "0.45 eV"}}}, "warnings": ["Nothing tests how far the two crystals would react in time, or whether this interface could be grown. Other faces, endings or oxygen contents can give very different values."], "substrate": {"formula": "PaIr3", "space_group": "Pm-3m", "lattice_lengths_A": [4.049, 4.049, 4.049], "face": "(110)", "cells_in_the_ending": 1, "outer_planes_before_relaxing": "Ir₂, PaIr at 1.4 Å, Ir₂ at 2.9 Å", "on_the_relaxed_bare_face": "each element's outermost atom lies at a depth of 0.0 Å for Ir and 1.1 Å for Pa", "bare_work_function_eV": 4.52}, "film": {"formula": "Co2MnSi", "space_group": "Fm-3m", "lattice_lengths_A": [5.573, 5.573, 5.573], "face": "(110)", "cells_in_the_ending": 1, "outer_planes_before_relaxing": "Co₂MnSi, Co₂MnSi at 2.0 Å", "on_the_relaxed_bare_face": "each element's outermost atom lies at a depth of 0.0 Å for Mn, 0.0 Å for Co and 0.2 Å for Si", "note": "The lattice lengths are the unstrained crystal's, and the bare levels the strained film's.", "bare_work_function_eV": 4.74}, "fit": "1 cell of Co₂MnSi(110) on 1 of PaIr₃(110), with [1-10] along [001], in 23.2 Å² and 44 atoms; the film is strained by +2.8% and +2.8% in the plane and −3.0% along its normal", "values": {"work_of_separation_J_per_m2": 4.99, "shortest_distance_across_A": 2.45, "contact_potential_eV": 0.22}, "standard_errors": {}, "definitions": {"work_of_separation_J_per_m2": "The energy to part the interface into two relaxed slabs, with the film still strained.", "shortest_distance_across_A": "The shortest distance between an atom of the substrate and one of the film.", "contact_potential_eV": "The film's work function less the substrate's, on the bare faces that join."}, "search": ["the learned potential PET-MAD, with D3's dispersion, relaxed 30 placings of 3 pairs of endings, and has a work of separation of 5.28 J/m² for this one", "PaIr₃ ends, before relaxing and in one cell of its face, in Ir₂, PaIr at 1.4 Å, Ir₂ at 2.9 Å", "Co₂MnSi ends, before relaxing and in one cell of its face, in Co₂MnSi, Co₂MnSi at 2.0 Å", "the potential has no spin, and was given Ni in place of Co", "in the search, ferromagnetic Co₂MnSi kept its bulk's structure throughout"], "other_endings": ["in the same DFT with PaIr₃ ending in Ir, PaIr at 1.4 Å, Ir₂ at 2.9 Å (the cut goes through a plane of Ir₂, and leaves it partly filled, with Ir), which ranks 1.07 J/m² behind: contact potential +0.66 eV and work of separation 3.96 J/m², with a bare work function of 4.08 eV for PaIr₃ and Si–Ir nearest across (its joined cell's furthest atom, of Ir, moved 0.34 Å)", "in the same DFT with PaIr₃ ending in PaIr, Ir₂ at 1.4 Å, PaIr at 2.9 Å, which ranks 1.91 J/m² behind: contact potential +1.75 eV and work of separation 3.05 J/m², with a bare work function of 2.99 eV for PaIr₃ and Si–Ir nearest across (its joined cell's furthest atom, of Co, moved 0.30 Å)"], "bonding": "shortest distance across 2.45 Å (Si–Ir, the film's atom first); contacts within 1.17 times their covalent radii and 0.7 Å of both atoms' shortest: Si–Ir 8.6 per nm² at 2.45 Å, Mn–Ir 8.6 per nm² at 2.48 Å, Co–Ir 17.2 per nm² at 2.75–2.76 Å, Co–Pa 8.6 per nm² at 3.33 Å", "structure": {"cell_A": [[4.049, 0.0, 0.0], [0.0, 5.727, 0.0], [0.0, 0.0, 38.4]], "symbols": "Pa Ir Ir Ir Pa Ir Ir Ir Pa Ir Ir Ir Pa Ir Ir Ir Pa Ir Ir Ir Co Co Mn Si Co Co Mn Si Co Co Mn Si Co Co Mn Si Co Co Mn Si Co Co Mn Si", "substrate_atoms": 20, "positions_from_the_learned_potential_A": [[4.04, 2.85, 7.05], [4.05, 5.72, 7.13], [2.02, 4.24, 8.33], [2.02, 1.47, 8.33], [4.04, 5.72, 9.86], [4.05, 2.86, 9.87], [2.02, 1.43, 11.32], [2.02, 4.29, 11.32], [0.0, 2.86, 12.77], [0.0, 0.0, 12.77], [2.02, 4.3, 14.2], [2.02, 1.43, 14.2], [0.0, 0.0, 15.67], [0.0, 2.87, 15.65], [2.03, 1.46, 17.07], [2.03, 4.28, 17.07], [0.0, 2.87, 18.58], [0.0, 0.01, 18.54], [2.02, 4.37, 19.87], [2.03, 1.37, 19.87], [2.03, 4.3, 31.35], [2.03, 1.44, 31.35], [0.0, 0.01, 31.35], [0.0, 2.87, 31.35], [0.0, 1.44, 29.43], [0.0, 4.3, 29.43], [2.03, 2.87, 29.43], [2.03, 0.01, 29.43], [2.03, 4.3, 27.52], [2.03, 1.44, 27.52], [0.0, 0.01, 27.52], [0.0, 2.87, 27.52], [0.0, 1.44, 25.61], [0.0, 4.3, 25.61], [2.03, 2.87, 25.61], [2.03, 0.01, 25.61], [2.03, 4.3, 23.7], [2.03, 1.44, 23.7], [0.0, 0.01, 23.7], [0.0, 2.87, 23.7], [0.0, 1.44, 21.79], [0.0, 4.3, 21.79], [2.03, 2.87, 21.79], [2.03, 0.01, 21.79]], "relaxed_positions_A": [[4.04, 2.85, 7.05], [4.05, 5.72, 7.13], [2.02, 4.24, 8.33], [2.02, 1.47, 8.33], [4.04, 5.72, 9.86], [4.05, 2.86, 9.87], [2.02, 1.43, 11.32], [2.02, 4.29, 11.32], [0.0, 2.86, 12.77], [0.0, 0.0, 12.77], [2.02, 4.3, 14.2], [2.02, 1.43, 14.2], [-0.0, -0.0, 15.64], [-0.0, 2.86, 15.63], [2.02, 1.46, 17.03], [2.02, 4.26, 17.03], [-0.0, 2.86, 18.62], [-0.0, -0.0, 18.42], [2.02, 4.4, 19.77], [2.02, 1.32, 19.77], [2.02, 4.29, 31.32], [2.02, 1.43, 31.32], [-0.0, -0.0, 31.32], [-0.0, 2.86, 31.32], [-0.0, 1.43, 29.41], [-0.0, 4.29, 29.41], [2.02, 2.86, 29.41], [2.02, -0.0, 29.41], [2.02, 4.29, 27.49], [2.02, 1.43, 27.49], [-0.0, -0.0, 27.49], [-0.0, 2.86, 27.49], [-0.0, 1.45, 25.55], [-0.0, 4.28, 25.55], [2.02, 2.86, 25.57], [2.02, -0.0, 25.57], [2.02, 4.29, 23.65], [2.02, 1.44, 23.65], [-0.0, -0.0, 23.59], [-0.0, 2.86, 23.57], [-0.0, 1.44, 21.63], [-0.0, 4.28, 21.63], [2.02, 2.86, 21.72], [2.02, -0.0, 21.83]], "largest_force_eV_per_A": 0.03}, "run_times": ["structure search with the learned potential PET-MAD and D3 (44 atoms): 107 s on 16 vCPUs (AMD EPYC).", "r²SCAN+rVV10 relaxation of a slab in our DFT code, 7 runs (20 to 44 atoms): 112 to 3,670 s each on 16 vCPUs (AMD EPYC, Intel Xeon).", "r²SCAN+rVV10 single point of a slab in our DFT code, 6 runs (20 to 44 atoms): 81 to 663 s each on 16 vCPUs (AMD EPYC).", "r²SCAN+rVV10 relaxation of a slab in our DFT code (24 atoms): 121 s on 16 vCPUs (AMD EPYC).", "r²SCAN+rVV10 single point of a slab in our DFT code (24 atoms): 40 s on 16 vCPUs (AMD EPYC)."]}